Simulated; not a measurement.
{"series": "exchange with a surface group, as the reaction changes (crystal: AlN; face: (10-10); cover of the other sites: none; other atom's group: H; at a surface Al atom)", "what_changes": "the reaction", "about": "These values are gathered from the members' own records, and the series may have further members that aren't given here. A pair of members is compared in the methods that have both. The methods disagree on it if two put it in opposite orders, each by more than any stated margin, and it's otherwise too close to tell if one is within that margin. Signs are counted likewise. A percentage is null where the mean size is within the margin. Agreement between methods doesn't show that they're right.", "quantities": [{"quantity": "the barrier from the lowest earlier minimum on the surface to the saddle, in eV", "methods_and_checks": ["Plane-wave PAW DFT on slabs in the DFT code, with no zero-point terms. A learned potential proposed the structures, r²SCAN+rVV10 converged them, and any other method is a single point on those. This sort of step hasn't been checked against measurements. Where 17 of our saddles' energies from the gas were set against experiments, mostly for small molecules on silicon and metals, r²SCAN+rVV10 was off by 0.38 eV on average (70% of their mean size), and too low in 16. On the same structures the error was 0.30 eV (55%) in rev-vdW-DF2, 0.28 eV (51%) in RPBE. RPBE has no dispersion term, so can put a state that dispersion binds, as it does a large adsorbed molecule, far too high. The methods' agreement is therefore also counted without it."], "members": [{"member": "Al(CH₃)₃(g) + NH₂* → NH(Al(CH₃)₂)* + CH₄(g)", "note": "Its own record lists a doubt. Its barrier is out of a deeper well, in which a ligand has passed to the surface. In its lowest product a fragment is also bonded to a further atom of the surface, and other members may have missed such a form.", "r²SCAN+rVV10": 1.84, "HSE06-D3(BJ)": 1.91, "rev-vdW-DF2": 1.77, "RPBE": 1.84, "ωB97M-V": 2.05}, {"member": "Ga(CH₃)₃(g) + NH₂* → NH(Ga(CH₃)₂)* + CH₄(g)", "note": "Other bonds changed too, so its value isn't this step's."}, {"member": "Ga(C₂H₅)₃(g) + NH₂* → NH(Ga(C₂H₅)₂)* + C₂H₆(g)", "note": "Its own record lists a doubt. In its lowest product a fragment is also bonded to a further atom of the surface, and other members may have missed such a form.", "r²SCAN+rVV10": 1.82, "HSE06-D3(BJ)": 1.87, "rev-vdW-DF2": 1.75, "RPBE": 1.7, "ωB97M-V": 2.01}, {"member": "GaCl₃(g) + NH₂* → NH(GaCl₂)* + HCl(g)", "note": "Only a part of the step has a saddle."}, {"member": "GeH₄(g) + NH₂* → NH(GeH₃)* + H₂(g)", "note": "Its value was withheld."}, {"member": "H₂(g) + Cl* → H* + HCl(g)", "note": "The path rises with no saddle."}, {"member": "H₂(g) + C₂H₅* → H* + C₂H₆(g)", "r²SCAN+rVV10": 0.86, "HSE06-D3(BJ)": 0.93, "rev-vdW-DF2": 0.84, "RPBE": 0.8, "ωB97M-V": 1.12}, {"member": "H₂O(g) + Cl* → OH* + HCl(g)", "note": "Its own record lists a doubt. Its saddle is very loose, or another motion's.", "r²SCAN+rVV10": 0.28, "rev-vdW-DF2": 0.24, "RPBE": 0.23}, {"member": "H₂O(g) + C₂H₅* → OH* + C₂H₆(g)", "note": "No path was found."}, {"member": "H₂O(g) + H* → OH* + H₂(g)", "r²SCAN+rVV10": 0.56, "HSE06-D3(BJ)": 0.66, "rev-vdW-DF2": 0.5, "RPBE": 0.49, "ωB97M-V": 0.58}, {"member": "In(CH₃)₃(g) + NH₂* → NH(In(CH₃)₂)* + CH₄(g)", "note": "Its own record lists a doubt. In its lowest product a fragment is also bonded to a further atom of the surface, and other members may have missed such a form.", "r²SCAN+rVV10": 1.77, "HSE06-D3(BJ)": 1.86, "rev-vdW-DF2": 1.69, "RPBE": 1.67, "ωB97M-V": 2.0}, {"member": "Mg(C₅H₅)₂(g) + NH₂* → NH(MgC₅H₅)* + C₅H₆(g)", "note": "Its value was withheld."}, {"member": "NH₃(g) + H* → NH₂* + H₂(g)", "note": "Only a later part of the step has a saddle."}, {"member": "SiH₄(g) + NH₂* → NH(SiH₃)* + H₂(g)", "note": "Its own record lists a doubt. Its barrier is out of a deeper well, in which a ligand has passed to the surface.", "r²SCAN+rVV10": 0.5, "HSE06-D3(BJ)": 0.57, "rev-vdW-DF2": 0.5, "RPBE": 0.5, "ωB97M-V": 0.67}]}, {"quantity": "the largest rise on the whole way from the reactants to the products, any desorption included, in eV", "methods_and_checks": ["Plane-wave PAW DFT on slabs in the DFT code, with no zero-point terms. A learned potential proposed the structures, r²SCAN+rVV10 converged them, and any other method is a single point on those. This sort of step hasn't been checked against measurements. Where 17 of our saddles' energies from the gas were set against experiments, mostly for small molecules on silicon and metals, r²SCAN+rVV10 was off by 0.38 eV on average (70% of their mean size), and too low in 16. On the same structures the error was 0.30 eV (55%) in rev-vdW-DF2, 0.28 eV (51%) in RPBE. RPBE has no dispersion term, so can put a state that dispersion binds, as it does a large adsorbed molecule, far too high. The methods' agreement is therefore also counted without it."], "members": [{"member": "Al(CH₃)₃(g) + NH₂* → NH(Al(CH₃)₂)* + CH₄(g)", "note": "Its own record lists a doubt. Its barrier is out of a deeper well, in which a ligand has passed to the surface. In its lowest product a fragment is also bonded to a further atom of the surface, and other members may have missed such a form.", "r²SCAN+rVV10": 1.84, "HSE06-D3(BJ)": 1.91, "rev-vdW-DF2": 1.77, "RPBE": 1.84, "ωB97M-V": 2.05}, {"member": "Ga(CH₃)₃(g) + NH₂* → NH(Ga(CH₃)₂)* + CH₄(g)", "note": "Other bonds changed too, so its value isn't this step's."}, {"member": "Ga(C₂H₅)₃(g) + NH₂* → NH(Ga(C₂H₅)₂)* + C₂H₆(g)", "note": "Its own record lists a doubt. In its lowest product a fragment is also bonded to a further atom of the surface, and other members may have missed such a form.", "r²SCAN+rVV10": 1.82, "HSE06-D3(BJ)": 1.87, "rev-vdW-DF2": 1.75, "RPBE": 1.7, "ωB97M-V": 2.01}, {"member": "GaCl₃(g) + NH₂* → NH(GaCl₂)* + HCl(g)", "note": "Its own record lists a doubt.", "r²SCAN+rVV10": 3.07, "HSE06-D3(BJ)": 3.18, "rev-vdW-DF2": 2.8, "RPBE": 2.39, "ωB97M-V": 3.07}, {"member": "GeH₄(g) + NH₂* → NH(GeH₃)* + H₂(g)", "note": "Its value was withheld."}, {"member": "H₂(g) + Cl* → H* + HCl(g)", "note": "No saddle was found. Its own record lists a doubt. Its largest rise ends at a product far above its lowest.", "r²SCAN+rVV10": 2.77, "HSE06-D3(BJ)": 2.79, "rev-vdW-DF2": 2.55, "RPBE": 2.16, "ωB97M-V": 2.72}, {"member": "H₂(g) + C₂H₅* → H* + C₂H₆(g)", "r²SCAN+rVV10": 0.86, "HSE06-D3(BJ)": 0.93, "rev-vdW-DF2": 0.84, "RPBE": 0.8, "ωB97M-V": 1.12}, {"member": "H₂O(g) + Cl* → OH* + HCl(g)", "note": "Its own record lists a doubt.", "r²SCAN+rVV10": 0.81, "HSE06-D3(BJ)": 0.83, "rev-vdW-DF2": 0.72, "RPBE": 0.61, "ωB97M-V": 0.77}, {"member": "H₂O(g) + C₂H₅* → OH* + C₂H₆(g)", "note": "No path was found."}, {"member": "H₂O(g) + H* → OH* + H₂(g)", "r²SCAN+rVV10": 0.56, "HSE06-D3(BJ)": 0.66, "rev-vdW-DF2": 0.5, "RPBE": 0.49, "ωB97M-V": 0.58}, {"member": "In(CH₃)₃(g) + NH₂* → NH(In(CH₃)₂)* + CH₄(g)", "note": "Its own record lists a doubt. In its lowest product a fragment is also bonded to a further atom of the surface, and other members may have missed such a form.", "r²SCAN+rVV10": 1.77, "HSE06-D3(BJ)": 1.86, "rev-vdW-DF2": 1.69, "RPBE": 1.67, "ωB97M-V": 2.0}, {"member": "Mg(C₅H₅)₂(g) + NH₂* → NH(MgC₅H₅)* + C₅H₆(g)", "note": "Its value was withheld."}, {"member": "NH₃(g) + H* → NH₂* + H₂(g)", "note": "Only a later part of the step has a saddle."}, {"member": "SiH₄(g) + NH₂* → NH(SiH₃)* + H₂(g)", "note": "Its own record lists a doubt. Its barrier is out of a deeper well, in which a ligand has passed to the surface.", "r²SCAN+rVV10": 0.5, "HSE06-D3(BJ)": 0.57, "rev-vdW-DF2": 0.5, "RPBE": 0.5, "ωB97M-V": 0.67}], "agreement": {"margin": 0.03, "all methods but RPBE": {"on_each_member's_sign": {"agree": 9, "disagree": 0}, "on_each_pair's_order": {"agree": 33, "disagree": 1, "too_close_to_tell": 2}}, "all methods": {"on_each_member's_sign": {"agree": 9, "disagree": 0}, "on_each_pair's_order": {"agree": 33, "disagree": 1, "too_close_to_tell": 2}}, "HSE06-D3(BJ) against r²SCAN+rVV10": {"on_each_member's_sign": {"agree": 9, "disagree": 0}, "on_each_pair's_order": {"agree": 34, "disagree": 0, "too_close_to_tell": 2}, "mean_difference": 0.0667, "mean_absolute_difference_as_percent_of_the_mean_size": 4.3, "mean_absolute_difference_in_changes_between_members_as_percent_of_their_mean_size": 3.4}, "rev-vdW-DF2 against r²SCAN+rVV10": {"on_each_member's_sign": {"agree": 9, "disagree": 0}, "on_each_pair's_order": {"agree": 34, "disagree": 0, "too_close_to_tell": 2}, "mean_difference": -0.0978, "mean_absolute_difference_as_percent_of_the_mean_size": 6.3, "mean_absolute_difference_in_changes_between_members_as_percent_of_their_mean_size": 8.8}, "ωB97M-V against r²SCAN+rVV10": {"on_each_member's_sign": {"agree": 9, "disagree": 0}, "on_each_pair's_order": {"agree": 33, "disagree": 1, "too_close_to_tell": 2}, "mean_difference": 0.11, "mean_absolute_difference_as_percent_of_the_mean_size": 8.4, "mean_absolute_difference_in_changes_between_members_as_percent_of_their_mean_size": 13.2}, "RPBE against r²SCAN+rVV10": {"on_each_member's_sign": {"agree": 9, "disagree": 0}, "on_each_pair's_order": {"agree": 33, "disagree": 0, "too_close_to_tell": 3}, "mean_difference": -0.204, "mean_absolute_difference_as_percent_of_the_mean_size": 13.1, "mean_absolute_difference_in_changes_between_members_as_percent_of_their_mean_size": 24.5}}}, {"quantity": "the saddle's energy from the gas, in eV", "methods_and_checks": ["Plane-wave PAW DFT on slabs in the DFT code, with no zero-point terms. A learned potential proposed the structures, r²SCAN+rVV10 converged them, and any other method is a single point on those. This sort of step hasn't been checked against measurements. Where 17 of our saddles' energies from the gas were set against experiments, mostly for small molecules on silicon and metals, r²SCAN+rVV10 was off by 0.38 eV on average (70% of their mean size), and too low in 16. On the same structures the error was 0.30 eV (55%) in rev-vdW-DF2, 0.28 eV (51%) in RPBE. RPBE has no dispersion term, so can put a state that dispersion binds, as it does a large adsorbed molecule, far too high. The methods' agreement is therefore also counted without it."], "members": [{"member": "Al(CH₃)₃(g) + NH₂* → NH(Al(CH₃)₂)* + CH₄(g)", "note": "Its own record lists a doubt. Its barrier is out of a deeper well, in which a ligand has passed to the surface. In its lowest product a fragment is also bonded to a further atom of the surface, and other members may have missed such a form.", "r²SCAN+rVV10": -1.29, "HSE06-D3(BJ)": -1.49, "rev-vdW-DF2": -1.01, "RPBE": 0.13, "ωB97M-V": -1.1}, {"member": "Ga(CH₃)₃(g) + NH₂* → NH(Ga(CH₃)₂)* + CH₄(g)", "note": "Its own record lists a doubt. Its barrier is out of a deeper well, in which a ligand has passed to the surface.", "r²SCAN+rVV10": -1.27, "HSE06-D3(BJ)": -1.45, "rev-vdW-DF2": -0.98, "RPBE": 0.26, "ωB97M-V": -1.15}, {"member": "Ga(C₂H₅)₃(g) + NH₂* → NH(Ga(C₂H₅)₂)* + C₂H₆(g)", "note": "Its own record lists a doubt. In its lowest product a fragment is also bonded to a further atom of the surface, and other members may have missed such a form.", "r²SCAN+rVV10": -0.13, "HSE06-D3(BJ)": -0.34, "rev-vdW-DF2": 0.09, "RPBE": 1.37, "ωB97M-V": 0.03}, {"member": "GaCl₃(g) + NH₂* → NH(GaCl₂)* + HCl(g)", "note": "Only a part of the step has a saddle."}, {"member": "GeH₄(g) + NH₂* → NH(GeH₃)* + H₂(g)", "note": "Its value was withheld."}, {"member": "H₂(g) + Cl* → H* + HCl(g)", "note": "The path rises with no saddle."}, {"member": "H₂(g) + C₂H₅* → H* + C₂H₆(g)", "r²SCAN+rVV10": 0.58, "HSE06-D3(BJ)": 0.6, "rev-vdW-DF2": 0.62, "RPBE": 0.74, "ωB97M-V": 0.83}, {"member": "H₂O(g) + Cl* → OH* + HCl(g)", "note": "Its own record lists a doubt. Its saddle is very loose, or another motion's.", "r²SCAN+rVV10": 0.26, "HSE06-D3(BJ)": 0.38, "rev-vdW-DF2": 0.24, "RPBE": 0.55, "ωB97M-V": 0.29}, {"member": "H₂O(g) + C₂H₅* → OH* + C₂H₆(g)", "note": "No path was found."}, {"member": "H₂O(g) + H* → OH* + H₂(g)", "r²SCAN+rVV10": -1.03, "HSE06-D3(BJ)": -0.87, "rev-vdW-DF2": -0.92, "RPBE": -0.53, "ωB97M-V": -0.94}, {"member": "In(CH₃)₃(g) + NH₂* → NH(In(CH₃)₂)* + CH₄(g)", "note": "Its own record lists a doubt. In its lowest product a fragment is also bonded to a further atom of the surface, and other members may have missed such a form.", "r²SCAN+rVV10": -0.69, "HSE06-D3(BJ)": -0.77, "rev-vdW-DF2": -0.4, "RPBE": 0.77, "ωB97M-V": -0.48}, {"member": "Mg(C₅H₅)₂(g) + NH₂* → NH(MgC₅H₅)* + C₅H₆(g)", "note": "Its own record lists a doubt. A deeper minimum, in which a bond had already parted, isn't counted. Its path starts with a bond already parted, so its barrier may be only a later part's. In its lowest product a fragment is also bonded to a further atom of the surface, and other members may have missed such a form.", "r²SCAN+rVV10": -0.12, "HSE06-D3(BJ)": -0.5, "rev-vdW-DF2": -0.08, "RPBE": 1.47, "ωB97M-V": -0.22}, {"member": "NH₃(g) + H* → NH₂* + H₂(g)", "note": "Only a later part of the step has a saddle."}, {"member": "SiH₄(g) + NH₂* → NH(SiH₃)* + H₂(g)", "note": "Its own record lists a doubt. Its barrier is out of a deeper well, in which a ligand has passed to the surface. Its saddle is very loose, or another motion's.", "r²SCAN+rVV10": -0.28, "HSE06-D3(BJ)": -0.41, "rev-vdW-DF2": -0.21, "RPBE": 0.24, "ωB97M-V": -0.31}], "agreement": {"margin": 0.03, "all methods but RPBE": {"on_each_member's_sign": {"agree": 8, "disagree": 1}, "on_each_pair's_order": {"agree": 33, "disagree": 2, "too_close_to_tell": 1}}, "all methods": {"on_each_member's_sign": {"agree": 3, "disagree": 6}, "on_each_pair's_order": {"agree": 23, "disagree": 11, "too_close_to_tell": 2}}, "HSE06-D3(BJ) against r²SCAN+rVV10": {"on_each_member's_sign": {"agree": 9, "disagree": 0}, "on_each_pair's_order": {"agree": 33, "disagree": 1, "too_close_to_tell": 2}, "mean_difference": -0.0978, "mean_absolute_difference_as_percent_of_the_mean_size": 26.2, "mean_absolute_difference_in_changes_between_members_as_percent_of_their_mean_size": 25.5}, "rev-vdW-DF2 against r²SCAN+rVV10": {"on_each_member's_sign": {"agree": 8, "disagree": 1}, "on_each_pair's_order": {"agree": 34, "disagree": 0, "too_close_to_tell": 2}, "mean_difference": 0.147, "mean_absolute_difference_as_percent_of_the_mean_size": 24.1, "mean_absolute_difference_in_changes_between_members_as_percent_of_their_mean_size": 18.1}, "ωB97M-V against r²SCAN+rVV10": {"on_each_member's_sign": {"agree": 8, "disagree": 0, "too_close_to_tell": 1}, "on_each_pair's_order": {"agree": 34, "disagree": 0, "too_close_to_tell": 2}, "mean_difference": 0.102, "mean_absolute_difference_as_percent_of_the_mean_size": 20.9, "mean_absolute_difference_in_changes_between_members_as_percent_of_their_mean_size": 17.4}, "RPBE against r²SCAN+rVV10": {"on_each_member's_sign": {"agree": 3, "disagree": 6}, "on_each_pair's_order": {"agree": 24, "disagree": 8, "too_close_to_tell": 4}, "mean_difference": 0.997, "mean_absolute_difference_as_percent_of_the_mean_size": 158.8, "mean_absolute_difference_in_changes_between_members_as_percent_of_their_mean_size": 85.7}}}, {"quantity": "the adsorption energy, in eV"}, {"quantity": "the reaction energy, in eV", "methods_and_checks": ["Plane-wave PAW DFT on slabs in the DFT code, with no zero-point terms. A learned potential proposed the structures, r²SCAN+rVV10 converged them, and any other method is a single point on those. This sort of step hasn't been checked against measurements. Where 17 of our saddles' energies from the gas were set against experiments, mostly for small molecules on silicon and metals, r²SCAN+rVV10 was off by 0.38 eV on average (70% of their mean size), and too low in 16. On the same structures the error was 0.30 eV (55%) in rev-vdW-DF2, 0.28 eV (51%) in RPBE. RPBE has no dispersion term, so can put a state that dispersion binds, as it does a large adsorbed molecule, far too high. The methods' agreement is therefore also counted without it."], "members": [{"member": "Al(CH₃)₃(g) + NH₂* → NH(Al(CH₃)₂)* + CH₄(g)", "note": "Its own record lists a doubt. Its barrier is out of a deeper well, in which a ligand has passed to the surface. In its lowest product a fragment is also bonded to a further atom of the surface, and other members may have missed such a form.", "r²SCAN+rVV10": -2.45, "HSE06-D3(BJ)": -2.62, "rev-vdW-DF2": -2.25, "RPBE": -1.6, "ωB97M-V": -2.47}, {"member": "Ga(CH₃)₃(g) + NH₂* → NH(Ga(CH₃)₂)* + CH₄(g)", "note": "Its own record lists a doubt. Its barrier is out of a deeper well, in which a ligand has passed to the surface.", "r²SCAN+rVV10": -1.67, "HSE06-D3(BJ)": -1.81, "rev-vdW-DF2": -1.49, "RPBE": -0.83, "ωB97M-V": -1.67}, {"member": "Ga(C₂H₅)₃(g) + NH₂* → NH(Ga(C₂H₅)₂)* + C₂H₆(g)", "note": "Its own record lists a doubt. In its lowest product a fragment is also bonded to a further atom of the surface, and other members may have missed such a form.", "r²SCAN+rVV10": -2.06, "HSE06-D3(BJ)": -2.25, "rev-vdW-DF2": -1.79, "RPBE": -0.77, "ωB97M-V": -2.08}, {"member": "GaCl₃(g) + NH₂* → NH(GaCl₂)* + HCl(g)", "note": "Its own record lists a doubt.", "r²SCAN+rVV10": -1.22, "HSE06-D3(BJ)": -1.43, "rev-vdW-DF2": -1.06, "RPBE": -0.37, "ωB97M-V": -1.25}, {"member": "GeH₄(g) + NH₂* → NH(GeH₃)* + H₂(g)", "note": "Its own record lists a doubt. Its barrier is out of a deeper well, in which a bond has already changed.", "r²SCAN+rVV10": -0.06, "HSE06-D3(BJ)": -0.15, "rev-vdW-DF2": 0.0, "RPBE": 0.37, "ωB97M-V": -0.01}, {"member": "H₂(g) + Cl* → H* + HCl(g)", "note": "Its own record lists a doubt. Its largest rise ends at a product far above its lowest.", "r²SCAN+rVV10": 1.8, "HSE06-D3(BJ)": 1.77, "rev-vdW-DF2": 1.69, "RPBE": 1.48, "ωB97M-V": 1.75}, {"member": "H₂(g) + C₂H₅* → H* + C₂H₆(g)", "r²SCAN+rVV10": -0.1, "HSE06-D3(BJ)": -0.07, "rev-vdW-DF2": -0.11, "RPBE": -0.56, "ωB97M-V": -0.08}, {"member": "H₂O(g) + Cl* → OH* + HCl(g)", "note": "Its own record lists a doubt.", "HSE06-D3(BJ)": 0.45, "rev-vdW-DF2": 0.3, "RPBE": 0.3, "ωB97M-V": 0.35}, {"member": "H₂O(g) + C₂H₅* → OH* + C₂H₆(g)", "r²SCAN+rVV10": -1.58, "HSE06-D3(BJ)": -1.39, "rev-vdW-DF2": -1.5, "RPBE": -1.75, "ωB97M-V": -1.48}, {"member": "H₂O(g) + H* → OH* + H₂(g)", "r²SCAN+rVV10": -1.47, "HSE06-D3(BJ)": -1.32, "rev-vdW-DF2": -1.39, "RPBE": -1.19, "ωB97M-V": -1.4}, {"member": "In(CH₃)₃(g) + NH₂* → NH(In(CH₃)₂)* + CH₄(g)", "note": "Its own record lists a doubt. In its lowest product a fragment is also bonded to a further atom of the surface, and other members may have missed such a form.", "r²SCAN+rVV10": -1.86, "HSE06-D3(BJ)": -1.98, "rev-vdW-DF2": -1.66, "RPBE": -0.93, "ωB97M-V": -1.88}, {"member": "Mg(C₅H₅)₂(g) + NH₂* → NH(MgC₅H₅)* + C₅H₆(g)", "note": "Its own record says why its value may be off, so it's left out here."}, {"member": "NH₃(g) + H* → NH₂* + H₂(g)", "note": "Its own record lists a doubt.", "r²SCAN+rVV10": -1.04, "HSE06-D3(BJ)": -0.93, "rev-vdW-DF2": -1.02, "RPBE": -0.76, "ωB97M-V": -0.98}, {"member": "SiH₄(g) + NH₂* → NH(SiH₃)* + H₂(g)", "note": "Its own record lists a doubt. Its barrier is out of a deeper well, in which a ligand has passed to the surface.", "r²SCAN+rVV10": -0.67, "HSE06-D3(BJ)": -0.74, "rev-vdW-DF2": -0.56, "RPBE": -0.17, "ωB97M-V": -0.64}]}]}